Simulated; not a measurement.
{"formula": "MgSc2S4", "space_group": "Fd-3m", "property": "point defect", "of": {"defect": "Zr on Sc's site"}, "method": {"name": "DD-RSH-CAM supercell at one k-point, with the atoms held where r²SCAN left them after a search in PBEsol, and corrected for its size", "program": "VASP 6.6.1, with our DFT code for the band gap and the permittivities, and pydefect 0.10.1 for the correction", "known_error": "Seventeen donors' levels were 0.19 eV from measured ones on average, but the six deeper than 0.1 eV were 0.4 off and the worst 1.7."}, "notes": ["Charges from +1 to −1 were calculated, in a supercell of 56 atoms whose images lie 10.7 Å apart. There, at one mean-value k-point, away from Γ, VASP relaxed eight defect structures with PBEsol, and then, with r²SCAN, the best at each charge that the defect held. A relaxation stops, often at its first step in the second functional, once it is predicted to gain under 4 meV more in the first or 8 meV in the second, and that gain is counted. One that runs out of steps may have up to 50 meV left. The size correction (after Kumagai and Oba) uses a static permittivity of 13.9.", "VASP then ran DD-RSH-CAM on four of the defect's structures and on the perfect cell, with the atoms held. Those are the states that were stable in r²SCAN or might become so, and the hybrid hasn't tested any other charge. The valence-band top is the perfect cell's highest level, moved by r²SCAN's step from its k-point to the true top, and the gap of 3.2 eV is DD-RSH-CAM's by our DFT code. DD-RSH-CAM's share of exact exchange falls from 100% at short range to 17% at long range, which is the inverse of the crystal's electronic permittivity, and is half way between at 0.4 Å.", "Only the nearest neighbours are listed, so longer bonds may be left out.", "The remaining notes are on the crystal's structure and ground state.", "The gap in r²SCAN is typically 20 to 30% too narrow, by our tests."], "caution": "Some of these results are doubtful; see the notes after them.", "structure": {"origin_choice": 2, "cell": {"a": 10.663}, "sites": [["Mg", "8a", 0.125, 0.125, 0.125], ["Sc", "16d", 0.5, 0.5, 0.5], ["S", "32e", 0.2577, 0.2577, 0.2577]], "relaxed_in": "r²SCAN", "starting_structure": "a measured one from the Crystallography Open Database"}, "values": {"host_band_gap_eV": 3.24, "stable_charges": [1, 0], "further_charges_may_be_stable": true, "transition_levels": [{"charges": "+1/0", "above_valence_band_eV": 2.7, "below_conduction_band_eV": 0.54}]}, "ground_state": {"method": "r²SCAN", "program": "our DFT code", "energy_above_hull_meV_per_atom": 0, "magnetic_order": "none"}, "notes_on_the_results": {"notes": ["As the Fermi level rises through the gap, the defect's charge goes from +1 to 0. (+1/0) lies 2.70 eV above the valence-band top and 0.54 eV below the conduction-band bottom. No negative state was found to be stable in the gap (but no starting structure put a second electron into the first one's distortion).", "Counting from the valence-band top, the study from r²SCAN's energies, in HSE06's gap of 2.6 eV, has (+1/0) at 2.27 eV. That puts (+1/0) 0.36 eV below HSE06's conduction-band bottom. That study's energy at a charge of 0 isn't plain r²SCAN's, whose self-interaction tends to spread a carrier. The trapped electron's energy is taken from its orbital, as calculated in the same structure without that carrier. Not all of that study's levels are settled.", "At a charge of +1, it has 6 S at 2.57 Å, where Sc had 6 S at 2.59 Å. At a charge of 0, with one unpaired electron and 74% of the atoms' spin on one Zr, it has 6 S at 2.60 Å, where Sc had 6 S at 2.59 Å.", "With self-interaction taken out, the study in r²SCAN traps an electron 0.36 eV from the conduction-band bottom, at a charge of 0. Methods can differ by half an eV or more on such a carrier, even on one structure.", "Where Zr has a partly filled d or f shell, its levels are less sure, since its structures and spins are r²SCAN's, and a hybrid too can misplace such a shell. At a charge of −1 the extra electrons spread widely from each of the search's usual starting structures that settled in PBEsol, whose conduction band lies too low. So three distorted starting structures were relaxed again at a k-point where that band lies 0.46 eV higher. None gave a settled structure with those electrons localised in the gap. A DX centre isn't ruled out."]}, "run_times": {"this_property": ["Our DFT code, r²SCAN DFPT permittivity and Born charges with their ground state (14 atoms, 4×4×4 k-mesh, further k-points of its own for the field's response): 14 s on 16 vCPUs (AMD EPYC).", "Our DFT code, RPA@r²SCAN dielectric matrix at one q-point with its ground state (14 atoms, 1 k-point, 1,264 empty bands, 150 eV screening cutoff): 20 s on 16 vCPUs (AMD EPYC).", "Our DFT code, DD-RSH-CAM single point (14 atoms, 3×3×3 k-mesh): 25 s on 16 vCPUs (AMD EPYC).", "Our DFT code, r²SCAN single point (14 atoms, 3×3×3 k-mesh): 5 s on 4 vCPUs (AMD EPYC).", "Our DFT code, HSE06 single point (14 atoms, 3×3×3 k-mesh): 14 s on 16 vCPUs (AMD EPYC).", "Our DFT code, r²SCAN single point with band energies (14 atoms, 4×4×4 k-mesh, bands at 4 k-points): 10 s on 4 vCPUs (AMD EPYC).", "Our DFT code, r²SCAN DFPT Γ-point phonons, permittivity and Born charges with their ground state (14 atoms, 4×4×4 k-mesh, further k-points of its own for the field's response): 40 s on 16 vCPUs (AMD EPYC).", "pydefect, finite-size charge corrections, 14 runs: 2 to 4 s each on 4 vCPUs (AMD EPYC), summing to 37 s.", "Its runs, timed or not, include those on the perfect crystal, and the semilocal search for the defect's structures."]}}